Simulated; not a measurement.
{"formula": "RbPbLaBr6", "space_group": "P-31c", "property": "electric field gradients and quadrupole couplings", "method": {"name": "r²SCAN+rVV10", "program": "dft", "known_error": "In our tests on 74 crystals, 83 quadrupole couplings of various elements lay typically 10% from the measured ones, and within 25% four times in five, though small ones can be far off."}, "notes": ["The gradients are for atoms at rest. Vzz is the tensor's principal value of largest size. A coupling is the size of eQVzz/h, for the isotope's tabulated quadrupole moment Q (Stone, IAEA, INDC(NDS)-0833, 2021).", "Spin–orbit coupling is left out, which can move the gradients at and beside Pb. In our tests it moved some heavy elements' by next to nothing, and Bi's in Bi₂Se₃ by over half.", "We haven't compared a gradient at Pb with measurement, so the known error doesn't cover it.", "The remaining notes are on the crystal's structure and ground state.", "Without spin–orbit coupling, the gap in r²SCAN+rVV10 of a halide of Tl or Pb is typically about 10% too narrow.", "With spin–orbit coupling a gap in r²SCAN+rVV10 is usually too narrow, so it needn't be nearer the real one than the gap without."], "caution": "Some of these results are doubtful; see the notes after them.", "structure": {"cell": {"a": 7.771, "c": 13.862}, "sites": [["Rb", "2b", 0, 0, 0], ["Pb", "2c", "1/3", "2/3", 0.25], ["La", "2d", "2/3", "1/3", 0.25], ["Br", "12i", 0.0072, 0.3747, 0.628]], "relaxed_in": "r²SCAN+rVV10", "starting_structure": "a calculated one from the Alexandria database"}, "values": {"sites": {"Rb": {"Vzz_1e21_V_per_m2": 0.86, "asymmetry": 0.0, "isotope": "87Rb", "quadrupole_coupling_size_MHz": 2.79, "highest_NQR_line_MHz": 1.39}, "Pb": {"Vzz_1e21_V_per_m2": 1.13, "asymmetry": 0.0}, "La": {"Vzz_1e21_V_per_m2": 0.66, "asymmetry": 0.0, "isotope": "139La", "quadrupole_coupling_size_MHz": 3.28, "highest_NQR_line_MHz": 0.703}, "Br": {"Vzz_1e21_V_per_m2": -8.74, "asymmetry": 0.88, "Vzz_axis": "at 83° to its shortest bond (to La)", "isotope": "79Br", "quadrupole_coupling_size_MHz": 65.2, "highest_NQR_line_MHz": 36.6}}}, "ground_state": {"method": "r²SCAN+rVV10", "program": "dft", "energy_above_hull_meV_per_atom": 74, "magnetic_order": "none"}, "notes_on_the_results": {"notes": ["By Löwdin's projections, Br's p orbital along the axis of Vzz holds 1.90 electrons, and the two across it 1.78 each on average. These counts move charge from anions to cations, so they compare only between sites with like neighbours, and to about 0.03 electron. In our tests an imbalance of under 0.2 electron followed the gradient poorly.", "Where the asymmetry is near 1, Vzz's sign and axis say little."]}, "run_times": {"this_property": ["r²SCAN+rVV10 single point with electric field gradients (18 atoms, 75 k-points): 12 s on 16 vCPUs (Intel Xeon).", "r²SCAN+rVV10 single point (18 atoms, 75 k-points): 16 s on 16 vCPUs (Intel Xeon).", "Together these used 7.5 vCPU-minutes."]}}